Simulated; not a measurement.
{"formula": "LaPdPt", "space_group": "Cmcm", "property": "plasma frequency and Fermi velocity", "method": {"name": "r²SCAN", "program": "The DFT code and BoltzTraP2 26.3.1", "known_error": "In our tests on 28 metals, its plasma frequencies missed the measured ones by 13% in the median and were mostly too high, most of all in the magnets Fe and FeSn, at 1.7 and 2.6 times the measured."}, "notes": ["BoltzTraP2 interpolated the bands from 280 irreducible k-points. The sums over the Fermi surface are at 300 K, without spin–orbit coupling. The plasma frequency is Drude's, unscreened. All electrons are taken to have one mean free path λ, which isn't calculated. Correlations that make electrons heavier are left out."], "values": {"plasma_frequency_eV": 3.8, "rms_fermi_velocity_1e5_m_per_s": 6.1, "resistivity_times_mean_free_path_1e-16_ohm_m2": 22.1, "lowest_plasma_frequency_eV": 2.85, "highest_plasma_frequency_eV": 4.63, "resistivity_times_mean_free_path_along_best_axis_1e-16_ohm_m2": 15.6, "resistivity_times_mean_free_path_along_worst_axis_1e-16_ohm_m2": 33.7}, "structure": {"cell": {"a": 4.38, "b": 9.955, "c": 5.782}, "sites": [["La", "4c", 0, 0.3167, 0.25], ["Pd", "4c", 0, 0.6034, 0.25], ["Pt", "4a", 0, 0, 0]], "relaxed_in": "r²SCAN", "starting_structure": "a calculated one from the Alexandria database"}, "ground_state": {"method": "r²SCAN", "program": "dft", "energy_above_hull_meV_per_atom": 49, "magnetic_order": "none"}, "notes_on_the_results": {"notes": ["The plasma frequency is 4.63 eV along c, 3.70 along a and 2.85 along b, with a root mean square of 3.80. On their own k-mesh, these sums have 0.31 states per eV and atom at the Fermi level.", "The resistivity times λ is 15.6 × 10⁻¹⁶ Ω m² along c, 23.7 along a and 33.7 along b, with a harmonic mean of 22.1."]}, "run_times": {"this_property": ["r²SCAN single point with band energies (6 atoms, 384 k-points, bands at 120 k-points): 26 s on 4 vCPUs (Intel Xeon).", "r²SCAN single point with band energies, 2 runs (6 atoms, 384 k-points): 9 s (bands at 280 k-points) and 40 s (bands at 320 k-points) on 16 vCPUs (Intel Xeon).", "BoltzTraP2, band interpolation and Boltzmann transport, 2 runs (6 atoms): 6 s (3 bands, 120 irreducible k-points) and 8 s (4 bands, 280 irreducible k-points) on 4 vCPUs (AMD EPYC).", "Together these used 16 vCPU-minutes."]}}